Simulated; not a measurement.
{"material": "amorphous SiO₂/largely crystalline HfO₂ with an oxide layer of 75% Zr and 25% Lu", "family": "dipole layers between amorphous silica and largely crystalline hafnia", "design": {"dopant": "Zr", "codopant": "Lu", "share": 25}, "added_cations_1e14_per_cm2": {"Lu": 1.81, "Zr": 5.44}, "method": "Learned potentials made this structure. NEP89 quenched the two films, and PET-MAD relaxed them, and then, with every mass set to 25 u, melted the middle of the stack at 5000 K, held it at 3200 K for 4.5 ps, cooled it to 1400 K in 9 ps and then to 100 K, and relaxed it. r²SCAN at 500 eV (PAW, Γ point, dipole correction) then relaxed it for up to 12 steps, towards 0.12 eV/Å. Atoms tagged 0 stayed where the potentials put them, and those tagged 2 moved as one body. The undoped stacks' and crystalline oxides' values were calculated beforehand in the DFT code, with the same PAW files. A threshold shift is the vacuum step of a blank, which is the same stack with a layer of HfO₂, less this stack's.", "check_against_measurements": "This method missed its check: for six elements, differences between mean shifts were 0.32 V off, where 0.25 was allowed and predicting no change gives 0.44. That supports a large change's direction, and not its size. The other quantities are unchecked. No measured shift was compared for Lu. No measured shift was compared for Zr.", "limits": "There is no silicon channel, gate metal or fixed charge, and the layer was put at the interface by hand. The potentials have no explicit long-range electrostatics. PET-MAD's energies favour large dipoles more than r²SCAN's do, so it probably exaggerates differences between layers. The slab's free faces can set its gap. The melt's height is fixed by an assumed volume for each oxide, which the added thickness mostly repeats.", "note": "This is one small glass. Its step scatters from glass to glass by 0.6 to 1.2 V, depending on the layer, so only the mean of many is a prediction. A state's shares are as the DFT code divides it among the atoms, and another division would give other shares.", "zero_of_the_shifts": "The blank only adds HfO₂ to HfO₂, which should shift nothing, yet its vacuum step lies 0.26 ± 0.05 V from that of the stack with no layer, for an unknown cause. So the zero of these shifts is unsure by about that much, and those from the blank were mostly more negative than the measured ones. This layer's mean shift is negative from the blank and positive from the stack with no layer, so the calculation doesn't show which way it moves a threshold.", "threshold_shift_of_all_cells_V": {"mean": -0.093, "standard_error": 0.061, "cells": 127, "mean_from_the_stack_with_no_layer": 0.165}, "r2SCAN": {"vacuum_step_hafnia_less_silica_eV": -2.177, "slab_gap_eV": 4.122, "highest_filled_state_shares": {"Si": 0.03, "O": 0.92, "Hf": 0.0, "Zr": 0.0, "Lu": 0.05}, "lowest_empty_state_shares": {"Si": 0.0, "O": 0.39, "Hf": 0.6, "Zr": 0.01, "Lu": 0.0}, "threshold_shift_V": 0.155, "largest_force_left_eV_per_angstrom": 0.082, "dopants": {"Lu": {"effective_coordination_number": 4.65, "oxygen_bond_angstrom": 2.161, "share_of_its_oxygens_on_Si": 0.89, "share_of_its_oxygens_on_Hf": 0.11}, "Zr": {"effective_coordination_number": 5.5, "oxygen_bond_angstrom": 2.093, "share_of_its_oxygens_on_Si": 0.4, "share_of_its_oxygens_on_Hf": 0.63}}, "Si_O_Si_bridges": 39, "oxygens_on_one_Si": 19, "O_O_bonds": 0}, "structure_from_the_learned_potentials": {"cell_angstrom": [10.5, 10.5, 29.0], "elements": "Si O Si O Si O Si Si O O O Si O Si O O O Si O O O O Si O Si O O O O Si O O O O O O Si Si Si Si Si O O O O O Si O O O O O O O O O Si O O O Si Si O O O Si O Si O O Si Si O O Hf Hf O O Hf O Hf O O O O Hf Hf O Hf O Hf O O Hf O O O O O Hf O Hf O O O O Hf O O O O Hf O O Hf O O Hf Hf O O Hf O Hf Hf O Hf O O O Hf O O O Hf O O O O O O Hf Hf O O Zr O O O O O O Lu Zr O O O Zr Lu O O Zr Zr Zr O O O", "tags": "01010000111111011111110110011001001011101000011110000010000101001101001012122112212112211222111221112121111122121111221112221212122122122212122211111111111111111111111", "positions_angstrom": [[3.743, 9.258, 7.213], [4.927, 3.55, 10.914], [0.996, 9.025, 6.372], [2.015, 0.71, 12.508], [5.669, 6.847, 7.379], [3.729, 0.395, 7.427], [1.188, 6.043, 6.052], [9.689, 3.949, 5.821], [6.864, 10.277, 15.491], [4.343, 6.198, 10.926], [9.525, 4.027, 12.282], [8.692, 1.256, 9.315], [1.864, 7.189, 10.052], [1.734, 1.019, 10.958], [6.398, 7.084, 8.804], [6.287, 8.674, 12.998], [1.511, 7.606, 16.695], [9.981, 3.356, 10.876], [0.14, 4.515, 9.886], [8.664, 0.111, 10.427], [8.401, 7.002, 14.053], [1.833, 8.508, 19.742], [3.985, 4.706, 6.174], [0.512, 2.078, 10.968], [3.143, 10.137, 16.337], [5.349, 4.508, 5.248], [6.988, 3.467, 7.081], [8.745, 2.721, 10.045], [4.405, 0.532, 13.601], [10.188, 5.199, 8.486], [9.614, 4.097, 7.448], [3.142, 8.831, 12.811], [8.946, 6.193, 8.771], [3.477, 3.138, 6.412], [2.937, 4.502, 9.565], [4.702, 2.614, 8.494], [5.523, 4.992, 11.293], [1.922, 5.289, 13.534], [3.837, 3.117, 9.786], [4.295, 1.884, 7.109], [5.616, 4.922, 14.658], [2.595, 9.152, 6.064], [4.532, 5.652, 7.424], [8.241, 4.316, 5.115], [0.747, 9.041, 7.982], [2.96, 1.839, 10.251], [2.717, 5.837, 10.511], [8.151, 7.605, 10.816], [2.148, 5.31, 11.924], [8.18, 1.117, 6.077], [0.695, 7.567, 5.705], [9.844, 1.242, 8.087], [0.072, 10.287, 5.883], [0.232, 5.026, 5.235], [1.553, 10.026, 10.236], [2.716, 5.594, 5.648], [6.854, 4.629, 5.93], [5.634, 1.477, 6.297], [7.288, 1.22, 8.488], [8.782, 9.843, 13.933], [9.772, 1.103, 6.435], [8.282, 0.485, 14.949], [5.046, 8.304, 6.876], [3.22, 8.6, 8.606], [6.912, 5.317, 10.553], [7.656, 6.568, 9.73], [6.85, 6.189, 6.44], [1.758, 8.709, 9.277], [0.929, 5.877, 7.663], [10.278, 2.436, 5.637], [2.963, 10.282, 13.431], [7.044, 1.832, 6.992], [4.109, 6.66, 18.088], [3.03, 3.115, 21.872], [3.001, 3.355, 15.921], [1.782, 6.607, 23.458], [5.885, 4.862, 23.882], [2.312, 10.229, 14.948], [3.102, 10.103, 19.677], [0.635, 4.858, 23.885], [1.782, 3.109, 23.458], [4.817, 10.077, 18.489], [8.28, 3.109, 21.872], [4.131, 1.004, 16.359], [6.145, 3.196, 19.484], [9.694, 8.357, 22.354], [7.032, 3.11, 23.459], [4.288, 8.307, 20.23], [2.873, 3.012, 19.784], [0.638, 8.358, 23.879], [4.444, 8.361, 22.354], [5.559, 10.111, 22.069], [9.588, 8.265, 20.213], [0.276, 4.861, 17.693], [9.116, 4.846, 20.164], [0.637, 1.36, 23.881], [8.279, 6.613, 21.872], [9.482, 1.466, 20.228], [1.168, 3.518, 18.951], [5.623, 8.18, 18.336], [3.078, 4.863, 23.83], [8.303, 6.694, 19.656], [0.308, 6.606, 22.069], [3.921, 4.853, 20.142], [4.238, 1.394, 20.189], [3.06, 6.292, 14.187], [5.445, 1.512, 18.333], [6.355, 6.305, 19.247], [0.31, 3.11, 22.068], [3.028, 10.109, 21.871], [5.512, 6.69, 14.76], [9.695, 4.858, 22.355], [0.499, 5.927, 13.854], [7.206, 4.546, 14.925], [8.557, 10.132, 19.73], [4.006, 8.724, 16.318], [8.329, 1.363, 23.83], [1.781, 10.108, 23.456], [3.237, 6.784, 16.164], [1.77, 1.194, 19.678], [2.176, 10.184, 17.67], [9.695, 1.36, 22.354], [5.886, 1.36, 23.884], [7.03, 6.61, 23.457], [8.187, 3.066, 19.628], [3.079, 8.36, 23.829], [2.97, 6.698, 19.815], [3.078, 1.362, 23.823], [3.972, 3.117, 18.054], [8.326, 4.861, 23.827], [4.444, 4.861, 22.355], [7.217, 8.648, 19.47], [8.33, 8.36, 23.83], [8.278, 10.111, 21.873], [0.496, 1.448, 18.093], [5.558, 3.11, 22.07], [3.029, 6.61, 21.872], [5.887, 8.363, 23.881], [6.784, 7.844, 16.84], [0.306, 10.109, 22.068], [1.27, 6.159, 19.002], [4.446, 1.36, 22.353], [7.032, 10.11, 23.459], [5.558, 6.612, 22.067], [10.012, 10.055, 18.297], [9.185, 5.218, 13.934], [9.717, 4.478, 15.826], [4.702, 4.961, 16.217], [2.157, 3.831, 14.188], [6.306, 2.342, 16.7], [4.852, 3.348, 14.524], [7.308, 1.023, 18.965], [8.112, 9.298, 11.921], [5.558, 4.733, 18.232], [1.548, 2.214, 16.631], [2.059, 4.998, 16.667], [7.601, 1.877, 14.325], [7.044, 8.169, 14.868], [4.591, 7.406, 12.868], [9.528, 6.639, 18.022], [5.602, 5.188, 12.9], [5.598, 1.469, 14.828], [8.192, 3.122, 16.257], [0.482, 8.162, 18.279], [7.536, 4.384, 17.844], [9.505, 2.94, 17.987], [9.18, 1.19, 16.108]]}, "structure_after_r2SCAN": {"cell_angstrom": [10.5, 10.5, 29.0], "elements": "Si O Si O Si O Si Si O O O Si O Si O O O Si O O O O Si O Si O O O O Si O O O O O O Si Si Si Si Si O O O O O Si O O O O O O O O O Si O O O Si Si O O O Si O Si O O Si Si O O Hf Hf O O Hf O Hf O O O O Hf Hf O Hf O Hf O O Hf O O O O O Hf O Hf O O O O Hf O O O O Hf O O Hf O O Hf Hf O O Hf O Hf Hf O Hf O O O Hf O O O Hf O O O O O O Hf Hf O O Zr O O O O O O Lu Zr O O O Zr Lu O O Zr Zr Zr O O O", "tags": "01010000111111011111110110011001001011101000011110000010000101001101001012122112212112211222111221112121111122121111221112221212122122122212122211111111111111111111111", "positions_angstrom": [[3.743, 9.258, 7.213], [4.79, 3.545, 10.908], [0.996, 9.025, 6.372], [2.258, 0.806, 12.384], [5.669, 6.847, 7.379], [3.729, 0.395, 7.427], [1.188, 6.043, 6.052], [9.689, 3.949, 5.821], [7.22, 10.504, 15.382], [4.42, 6.212, 10.729], [9.614, 4.135, 12.214], [8.699, 1.225, 9.299], [1.845, 7.207, 10.005], [1.735, 1.044, 10.889], [6.398, 7.084, 8.804], [6.589, 8.977, 12.877], [1.951, 7.794, 16.382], [9.997, 3.338, 10.854], [0.158, 4.463, 9.843], [8.778, 0.009, 10.334], [8.693, 7.321, 13.699], [2.224, 8.701, 19.432], [3.985, 4.706, 6.174], [0.481, 2.046, 11.05], [3.598, 10.262, 16.071], [5.349, 4.508, 5.248], [6.988, 3.467, 7.081], [8.741, 2.66, 10.093], [4.741, 0.754, 13.316], [10.188, 5.199, 8.486], [9.614, 4.097, 7.448], [3.579, 9.01, 12.476], [8.946, 6.193, 8.771], [3.477, 3.138, 6.412], [2.946, 4.552, 9.382], [4.702, 2.614, 8.494], [5.529, 4.951, 11.115], [2.191, 5.45, 13.326], [3.766, 3.15, 9.701], [4.295, 1.884, 7.109], [5.94, 5.109, 14.387], [2.595, 9.152, 6.064], [4.532, 5.652, 7.424], [8.241, 4.316, 5.115], [0.747, 9.041, 7.982], [2.824, 1.892, 10.036], [2.782, 5.877, 10.346], [7.986, 7.408, 10.887], [2.253, 5.279, 11.728], [8.18, 1.117, 6.077], [0.695, 7.567, 5.705], [9.844, 1.242, 8.087], [0.072, 10.287, 5.883], [0.232, 5.026, 5.235], [1.517, 10.026, 10.235], [2.716, 5.594, 5.648], [6.854, 4.629, 5.93], [5.634, 1.477, 6.297], [7.288, 1.22, 8.488], [9.118, 9.958, 13.865], [9.772, 1.103, 6.435], [8.649, 0.673, 14.799], [5.046, 8.304, 6.876], [3.22, 8.6, 8.606], [6.887, 5.102, 10.276], [7.619, 6.458, 9.677], [6.85, 6.189, 6.44], [1.756, 8.728, 9.264], [0.929, 5.877, 7.663], [10.278, 2.436, 5.637], [3.344, 10.419, 13.172], [7.044, 1.832, 6.992], [4.499, 6.822, 17.778], [3.395, 3.323, 21.526], [3.375, 3.524, 15.658], [2.146, 6.815, 23.112], [6.25, 5.07, 23.536], [2.756, 10.265, 14.697], [3.477, 10.31, 19.334], [1.0, 5.066, 23.539], [2.147, 3.317, 23.112], [5.228, 10.285, 18.201], [8.645, 3.317, 21.526], [4.535, 1.156, 16.069], [6.523, 3.398, 19.179], [10.058, 8.565, 22.008], [7.397, 3.318, 23.113], [4.673, 8.496, 19.89], [3.234, 3.207, 19.443], [1.002, 8.566, 23.533], [4.809, 8.569, 22.008], [5.924, 10.319, 21.723], [9.968, 8.471, 19.876], [0.661, 5.092, 17.382], [9.507, 5.067, 19.831], [1.002, 1.568, 23.535], [8.644, 6.821, 21.526], [9.872, 1.677, 19.88], [1.538, 3.734, 18.63], [5.981, 8.37, 18.048], [3.443, 5.071, 23.484], [8.683, 6.908, 19.295], [0.672, 6.814, 21.723], [4.304, 5.047, 19.812], [4.612, 1.604, 19.855], [3.382, 6.467, 13.851], [5.849, 1.715, 18.023], [6.722, 6.506, 18.991], [0.674, 3.318, 21.722], [3.393, 10.317, 21.525], [5.836, 6.89, 14.469], [10.059, 5.066, 22.009], [0.793, 6.157, 13.643], [7.54, 4.772, 14.642], [8.951, 10.334, 19.383], [4.516, 8.879, 16.075], [8.694, 1.571, 23.484], [2.145, 10.316, 23.11], [3.657, 6.95, 15.828], [2.154, 1.396, 19.309], [2.614, 10.301, 17.376], [10.059, 1.568, 22.008], [6.251, 1.568, 23.538], [7.395, 6.818, 23.111], [8.558, 3.293, 19.309], [3.444, 8.568, 23.483], [3.343, 6.895, 19.478], [3.443, 1.57, 23.478], [4.347, 3.317, 17.738], [8.691, 5.069, 23.481], [4.809, 5.069, 22.009], [7.61, 8.865, 19.112], [8.694, 8.568, 23.484], [8.643, 10.319, 21.527], [0.811, 1.674, 17.763], [5.923, 3.318, 21.724], [3.394, 6.818, 21.526], [6.252, 8.571, 23.535], [7.189, 7.892, 16.607], [0.67, 10.317, 21.722], [1.629, 6.381, 18.696], [4.811, 1.568, 22.007], [7.397, 10.318, 23.113], [5.923, 6.82, 21.721], [10.409, 10.248, 17.964], [9.457, 5.498, 13.703], [10.042, 4.729, 15.558], [5.068, 5.16, 15.921], [2.45, 4.007, 13.992], [6.66, 2.6, 16.402], [5.194, 3.506, 14.281], [7.711, 1.242, 18.625], [8.48, 9.156, 11.873], [5.908, 4.949, 17.954], [1.933, 2.362, 16.339], [2.466, 5.193, 16.393], [7.982, 2.03, 14.101], [7.364, 8.417, 14.703], [5.019, 7.579, 12.531], [9.919, 6.868, 17.672], [5.809, 5.31, 12.666], [5.964, 1.65, 14.54], [8.549, 3.358, 15.98], [0.899, 8.369, 17.938], [7.897, 4.624, 17.558], [9.875, 3.198, 17.677], [9.562, 1.418, 15.916]]}, "run_times": ["melt and quench of 2 cells with the learned potential PET-MAD, 64 runs (167 atoms): 2,313 to 8,141 s each on 4 vCPUs (AMD EPYC, Intel Xeon).", "r²SCAN relaxation, 128 runs (167 atoms): 123 to 738 s each on 16 vCPUs (AMD EPYC, Intel Xeon).", "HSE06 single point, 4 runs (167 atoms): 659 to 696 s each on 16 vCPUs (AMD EPYC)."]}